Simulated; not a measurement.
{"material": "amorphous SiO₂/largely crystalline HfO₂ with an oxide layer of Nb", "family": "dipole layers between amorphous silica and largely crystalline hafnia", "design": {"dopant": "Nb", "codopant": null, "share": 50}, "added_cations_1e14_per_cm2": {"Nb": 7.26}, "method": "Learned potentials made this structure. NEP89 quenched the two films, and PET-MAD relaxed them, and then, with every mass set to 25 u, melted the middle of the stack at 5000 K, held it at 3200 K for 4.5 ps, cooled it to 1400 K in 9 ps and then to 100 K, and relaxed it. r²SCAN at 500 eV (PAW, Γ point, dipole correction) then relaxed it for up to 12 steps, towards 0.12 eV/Å. Atoms tagged 0 stayed where the potentials put them, and those tagged 2 moved as one body. The undoped stacks' and crystalline oxides' values were calculated beforehand in the DFT code, with the same PAW files. A threshold shift is the vacuum step of a blank, which is the same stack with a layer of HfO₂, less this stack's.", "check_against_measurements": "This method missed its check: for six elements, differences between mean shifts were 0.32 V off, where 0.25 was allowed and predicting no change gives 0.44. That supports a large change's direction, and not its size. The other quantities are unchecked. No measured shift was compared for Nb.", "limits": "There is no silicon channel, gate metal or fixed charge, and the layer was put at the interface by hand. The potentials have no explicit long-range electrostatics. PET-MAD's energies favour large dipoles more than r²SCAN's do, so it probably exaggerates differences between layers. The slab's free faces can set its gap. The melt's height is fixed by an assumed volume for each oxide, which the added thickness mostly repeats.", "note": "This is one small glass. Its step scatters from glass to glass by 0.6 to 1.2 V, depending on the layer, so only the mean of many is a prediction. A state's shares are as the DFT code divides it among the atoms, and another division would give other shares.", "zero_of_the_shifts": "The blank only adds HfO₂ to HfO₂, which should shift nothing, yet its vacuum step lies 0.26 ± 0.05 V from that of the stack with no layer, for an unknown cause. So the zero of these shifts is unsure by about that much, and those from the blank were mostly more negative than the measured ones. This layer's mean shift is negative from the blank and positive from the stack with no layer, so the calculation doesn't show which way it moves a threshold.", "threshold_shift_of_all_cells_V": {"mean": -0.194, "standard_error": 0.054, "cells": 128, "mean_from_the_stack_with_no_layer": 0.071}, "r2SCAN": {"vacuum_step_hafnia_less_silica_eV": -0.773, "slab_gap_eV": 3.422, "highest_filled_state_shares": {"O": 0.95, "Si": 0.0, "Hf": 0.05, "Nb": 0.0}, "lowest_empty_state_shares": {"O": 0.31, "Si": 0.0, "Hf": 0.06, "Nb": 0.63}, "threshold_shift_V": -0.398, "largest_force_left_eV_per_angstrom": 0.099, "dopants": {"Nb": {"effective_coordination_number": 4.78, "oxygen_bond_angstrom": 1.919, "share_of_its_oxygens_on_Si": 0.31, "share_of_its_oxygens_on_Hf": 0.64}}, "Si_O_Si_bridges": 41, "oxygens_on_one_Si": 14, "O_O_bonds": 0}, "structure_from_the_learned_potentials": {"cell_angstrom": [10.5, 10.5, 30.0], "elements": "O O O O O Si Si O O O O O O O Si O O Si O O O Si Si Si Si O O Si O O O Si O Si O O O O O O O Si O O O Si O Si O O Si Si O O Si O Si O O Si Si O O O Si O Si O O Si O Si Hf Hf Hf Hf Hf O O O O Hf O O Hf O Hf Hf Hf O O O O Hf O Hf O O O O O O O O O O O O O O O Hf Hf O Hf O Hf O O O Hf O Hf O O O O Hf O Hf O Hf Hf Hf O O O O O O O O O Hf O Nb O O O O O O O O O O O O O O Nb Nb Nb Nb O Nb O O O Nb O Nb", "tags": "1110111100111110000111101000101100000110110110000100000100101100011000012121212121222121221112221112222122112112122122121111221111112122122122111111111111111111111111111111", "positions_angstrom": [[2.879, 6.504, 16.935], [7.489, 7.264, 13.741], [2.331, 4.568, 10.016], [6.349, 4.383, 5.809], [6.803, 9.064, 9.152], [4.15, 1.725, 16.917], [2.113, 3.894, 11.459], [3.91, 7.803, 12.747], [3.03, 7.819, 6.161], [0.044, 4.913, 8.539], [10.486, 0.446, 9.778], [2.952, 4.825, 12.494], [7.993, 0.518, 10.471], [5.496, 5.481, 11.607], [2.92, 9.03, 12.253], [4.617, 9.996, 6.33], [5.6, 1.878, 5.815], [1.66, 4.864, 8.596], [2.139, 3.711, 7.563], [10.446, 2.385, 16.709], [7.227, 8.649, 11.612], [6.62, 5.164, 10.401], [2.505, 9.314, 9.363], [7.954, 4.515, 6.073], [7.709, 8.802, 13.148], [3.749, 8.804, 8.51], [10.024, 2.492, 7.495], [2.183, 3.877, 5.942], [4.715, 1.93, 10.385], [4.959, 3.397, 7.888], [8.412, 1.481, 15.377], [10.396, 2.85, 12.828], [3.728, 3.622, 5.513], [8.817, 10.15, 6.209], [9.662, 0.844, 5.478], [1.021, 2.878, 5.347], [1.15, 9.013, 8.508], [6.441, 3.633, 9.852], [6.486, 6.371, 9.32], [2.187, 6.271, 8.0], [0.549, 3.939, 11.807], [3.417, 1.138, 10.91], [5.723, 0.973, 8.288], [9.262, 8.68, 9.984], [2.396, 8.549, 10.789], [6.803, 7.678, 8.36], [1.872, 5.429, 5.534], [10.202, 9.527, 8.992], [5.679, 7.827, 7.191], [3.67, 10.469, 12.029], [5.149, 3.364, 6.261], [10.038, 2.383, 5.867], [9.385, 9.998, 7.71], [8.171, 4.303, 7.689], [5.798, 0.552, 6.706], [2.72, 0.397, 9.652], [9.48, 3.697, 8.437], [8.848, 3.365, 5.327], [0.945, 2.48, 13.977], [4.233, 8.568, 6.996], [7.824, 9.403, 10.345], [9.188, 2.867, 9.811], [7.244, 10.468, 6.326], [8.555, 5.945, 5.557], [9.135, 7.288, 6.276], [2.516, 2.332, 11.526], [5.524, 2.453, 9.089], [8.223, 7.359, 7.635], [0.26, 7.228, 6.454], [1.817, 6.752, 6.489], [8.934, 8.699, 5.474], [9.382, 1.388, 10.484], [0.979, 1.418, 24.237], [4.992, 5.134, 20.539], [3.574, 3.168, 23.152], [9.706, 8.074, 17.331], [8.822, 6.668, 23.129], [4.023, 3.154, 20.862], [2.458, 4.916, 22.856], [1.603, 5.252, 19.736], [7.702, 4.919, 22.844], [2.445, 3.183, 19.397], [4.945, 3.172, 24.625], [7.387, 10.162, 24.662], [6.239, 1.416, 24.248], [9.146, 10.434, 20.977], [3.575, 6.67, 23.149], [7.969, 10.254, 19.395], [8.82, 10.168, 23.128], [2.131, 3.165, 24.673], [4.859, 3.197, 16.697], [8.987, 6.407, 20.932], [2.281, 3.871, 17.483], [6.239, 4.918, 24.245], [10.189, 3.167, 24.604], [0.984, 4.915, 24.239], [0.405, 7.731, 15.66], [7.829, 5.074, 14.887], [7.712, 3.368, 17.274], [4.984, 1.424, 22.667], [4.984, 8.418, 22.665], [7.388, 6.668, 24.66], [2.13, 6.668, 24.666], [1.538, 1.427, 19.348], [7.704, 8.417, 22.841], [10.231, 1.421, 22.647], [6.067, 6.919, 20.153], [9.07, 3.156, 20.96], [10.232, 8.422, 22.649], [6.802, 1.796, 19.854], [9.205, 4.743, 18.95], [6.241, 8.415, 24.244], [7.83, 6.375, 19.293], [7.387, 3.169, 24.662], [0.983, 8.419, 24.236], [0.128, 4.516, 15.585], [3.572, 10.171, 23.148], [4.943, 10.171, 24.62], [6.755, 4.52, 19.781], [2.129, 10.168, 24.669], [6.809, 10.334, 15.75], [5.67, 5.788, 17.15], [4.947, 1.222, 20.397], [3.758, 10.219, 21.046], [10.19, 6.669, 24.603], [4.943, 6.669, 24.625], [1.085, 3.221, 20.952], [4.702, 8.447, 20.528], [3.688, 6.643, 21.047], [8.904, 3.464, 15.624], [7.991, 5.326, 11.268], [10.355, 4.863, 20.613], [8.82, 3.169, 23.129], [10.492, 1.511, 20.55], [2.456, 1.42, 22.854], [10.232, 4.916, 22.651], [6.297, 8.489, 16.143], [2.458, 8.422, 22.855], [4.982, 4.922, 22.666], [10.101, 9.901, 18.133], [10.187, 10.174, 24.602], [7.703, 1.417, 22.85], [8.262, 8.318, 18.98], [6.799, 6.666, 15.805], [9.268, 1.658, 18.901], [8.58, 5.586, 13.098], [0.536, 0.116, 15.473], [5.114, 0.62, 16.309], [9.092, 3.615, 13.441], [7.726, 0.344, 17.5], [9.299, 9.151, 13.162], [1.734, 9.116, 13.321], [6.834, 9.942, 13.804], [3.936, 5.021, 18.851], [8.934, 9.337, 15.827], [3.442, 8.259, 19.015], [2.73, 1.73, 16.151], [6.051, 9.894, 19.988], [10.078, 6.404, 13.093], [4.068, 1.707, 18.603], [1.581, 3.294, 15.663], [9.65, 0.673, 16.78], [7.976, 3.145, 19.064], [4.05, 4.903, 16.737], [0.691, 7.359, 18.488], [0.187, 9.099, 14.48], [2.984, 4.443, 15.133], [5.091, 5.866, 14.607], [8.308, 6.581, 17.193], [2.409, 6.74, 18.689], [9.858, 1.578, 12.01], [4.33, 5.994, 12.961]]}, "structure_after_r2SCAN": {"cell_angstrom": [10.5, 10.5, 30.0], "elements": "O O O O O Si Si O O O O O O O Si O O Si O O O Si Si Si Si O O Si O O O Si O Si O O O O O O O Si O O O Si O Si O O Si Si O O Si O Si O O Si Si O O O Si O Si O O Si O Si Hf Hf Hf Hf Hf O O O O Hf O O Hf O Hf Hf Hf O O O O Hf O Hf O O O O O O O O O O O O O O O Hf Hf O Hf O Hf O O O Hf O Hf O O O O Hf O Hf O Hf Hf Hf O O O O O O O O O Hf O Nb O O O O O O O O O O O O O O Nb Nb Nb Nb O Nb O O O Nb O Nb", "tags": "1110111100111110000111101000101100000110110110000100000100101100011000012121212121222121221112221112222122112112122122121111221111112122122122111111111111111111111111111111", "positions_angstrom": [[2.563, 6.468, 17.195], [7.384, 7.306, 13.832], [2.256, 4.609, 10.056], [6.349, 4.383, 5.809], [6.804, 9.042, 9.188], [3.938, 1.687, 17.218], [2.024, 3.944, 11.51], [3.839, 7.919, 12.759], [3.03, 7.819, 6.161], [0.044, 4.913, 8.539], [10.48, 0.448, 9.798], [2.855, 4.843, 12.579], [7.998, 0.523, 10.49], [5.297, 5.512, 11.388], [2.798, 9.102, 12.294], [4.617, 9.996, 6.33], [5.6, 1.878, 5.815], [1.66, 4.864, 8.596], [2.139, 3.711, 7.563], [10.25, 2.332, 16.862], [7.199, 8.716, 11.677], [6.563, 5.157, 10.384], [2.501, 9.337, 9.363], [7.954, 4.515, 6.073], [7.589, 8.847, 13.247], [3.749, 8.804, 8.51], [10.024, 2.492, 7.495], [2.183, 3.877, 5.942], [4.671, 1.95, 10.385], [4.959, 3.397, 7.888], [8.159, 1.508, 15.535], [10.299, 2.9, 12.923], [3.728, 3.622, 5.513], [8.817, 10.15, 6.209], [9.662, 0.844, 5.478], [1.021, 2.878, 5.347], [1.15, 9.013, 8.508], [6.453, 3.611, 9.844], [6.52, 6.34, 9.272], [2.187, 6.271, 8.0], [0.471, 3.984, 11.908], [3.347, 1.187, 10.906], [5.723, 0.973, 8.288], [9.259, 8.689, 10.0], [2.33, 8.618, 10.804], [6.803, 7.678, 8.36], [1.872, 5.429, 5.534], [10.202, 9.527, 8.992], [5.679, 7.827, 7.191], [3.526, 10.555, 12.072], [5.149, 3.364, 6.261], [10.038, 2.383, 5.867], [9.385, 9.998, 7.71], [8.171, 4.303, 7.689], [5.798, 0.552, 6.706], [2.717, 0.424, 9.624], [9.48, 3.697, 8.437], [8.848, 3.365, 5.327], [0.818, 2.527, 14.11], [4.233, 8.568, 6.996], [7.823, 9.406, 10.384], [9.202, 2.874, 9.815], [7.244, 10.468, 6.326], [8.555, 5.945, 5.557], [9.135, 7.288, 6.276], [2.436, 2.385, 11.494], [5.508, 2.448, 9.096], [8.223, 7.359, 7.635], [0.26, 7.228, 6.454], [1.817, 6.752, 6.489], [8.934, 8.699, 5.474], [9.384, 1.401, 10.513], [0.751, 1.482, 24.497], [4.771, 5.195, 20.785], [3.345, 3.232, 23.412], [9.482, 8.082, 17.457], [8.594, 6.732, 23.388], [3.788, 3.209, 21.118], [2.229, 4.981, 23.116], [1.372, 5.3, 20.006], [7.474, 4.983, 23.104], [2.192, 3.202, 19.673], [4.716, 3.236, 24.885], [7.158, 10.226, 24.922], [6.01, 1.48, 24.508], [8.88, 10.481, 21.207], [3.346, 6.734, 23.409], [7.706, 10.324, 19.61], [8.592, 10.232, 23.388], [1.903, 3.23, 24.933], [4.632, 3.172, 17.077], [8.742, 6.48, 21.19], [1.988, 3.818, 17.744], [6.011, 4.982, 24.505], [9.96, 3.232, 24.864], [0.755, 4.979, 24.499], [0.232, 7.774, 15.816], [7.712, 5.098, 15.026], [7.581, 3.432, 17.465], [4.756, 1.488, 22.926], [4.756, 8.482, 22.925], [7.159, 6.732, 24.92], [1.901, 6.732, 24.925], [1.272, 1.453, 19.634], [7.475, 8.481, 23.101], [10.003, 1.485, 22.907], [5.835, 6.986, 20.361], [8.804, 3.222, 21.189], [10.003, 8.486, 22.909], [6.545, 1.866, 20.019], [8.979, 4.828, 19.192], [6.012, 8.479, 24.504], [7.624, 6.482, 19.536], [7.159, 3.233, 24.922], [0.755, 8.483, 24.496], [-0.042, 4.48, 15.792], [3.344, 10.235, 23.408], [4.715, 10.235, 24.88], [6.509, 4.602, 19.941], [1.9, 10.233, 24.929], [6.593, 10.326, 15.891], [5.326, 5.809, 17.101], [4.724, 1.272, 20.669], [3.532, 10.27, 21.31], [9.962, 6.733, 24.863], [4.715, 6.734, 24.885], [0.816, 3.277, 21.196], [4.451, 8.503, 20.773], [3.483, 6.699, 21.314], [8.716, 3.463, 15.766], [7.842, 5.327, 11.382], [10.109, 4.928, 20.867], [8.592, 3.233, 23.389], [10.213, 1.56, 20.803], [2.227, 1.484, 23.114], [10.003, 4.98, 22.911], [6.073, 8.481, 16.218], [2.23, 8.486, 23.115], [4.753, 4.987, 22.926], [9.981, 9.918, 18.209], [9.959, 10.238, 24.862], [7.474, 1.481, 23.11], [8.077, 8.403, 19.161], [6.593, 6.661, 15.884], [9.005, 1.673, 19.126], [8.428, 5.602, 13.213], [0.323, 0.149, 15.532], [4.928, 0.611, 16.588], [8.977, 3.628, 13.55], [7.528, 0.286, 17.66], [9.18, 9.197, 13.289], [1.6, 9.135, 13.366], [6.675, 9.95, 13.924], [3.698, 5.062, 19.111], [8.728, 9.343, 15.949], [3.181, 8.289, 19.265], [2.539, 1.698, 16.4], [5.823, 9.955, 20.261], [9.935, 6.394, 13.191], [3.794, 1.653, 18.894], [1.385, 3.232, 15.872], [9.423, 0.641, 16.909], [7.757, 3.217, 19.272], [3.741, 4.841, 17.038], [0.392, 7.365, 18.711], [0.072, 9.111, 14.582], [2.834, 4.391, 15.404], [5.112, 5.86, 14.344], [8.019, 6.64, 17.369], [2.127, 6.782, 18.929], [9.827, 1.629, 12.048], [4.247, 6.081, 12.818]]}, "run_times": ["melt and quench of 2 cells with the learned potential PET-MAD, 64 runs (172 atoms): 2,460 to 5,323 s each on 4 vCPUs (AMD EPYC, Intel Xeon).", "r²SCAN relaxation, 128 runs (172 atoms): 103 to 619 s each on 16 vCPUs (AMD EPYC, Intel Xeon).", "HSE06 single point, 4 runs (172 atoms): 422 to 573 s each on 16 vCPUs (AMD EPYC)."]}